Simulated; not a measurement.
{"formula": "TaNbGe4", "space_group": "C2/m", "property": "optical response and colour of a metal", "method": {"name": "r²SCAN", "program": "dft", "known_error": "In our tests on 21 metals, its reflectance near 633 nm missed the measured one by 4 percentage points in the median, but by 19 to 28 in copper, TiN and AuAl₂, and in an earlier test by 38 in VN."}, "notes": ["The spectrum is that of independent particles, without local fields or spin–orbit coupling. The free electrons' damping isn't calculated, but taken as 0.1 eV. The transitions between bands are smeared by 0.1 eV, and their lifetimes, which would smooth peaks and dips, are left out.", "A reflectance is a flat surface's at normal incidence, and the colour is that of its mirror reflection in daylight. They and ε are means over polarisations. The film is free-standing and has that mean ε, and the sunlight is AM1.5G. The sphere is far smaller than the wavelength, and a value for a range is a mean over photon energy. The dip is the lowest clear local minimum from 390 to 750 nm, and its place is only rough.", "The lowest plasmon is taken as the first energy at which ε₁ rises through zero with an ε₂ under 2, or under 5 if that zero is sharp. The strongest peak of energy loss can lie far higher. Over 8 eV ε₁ often grazes zero, so the plasmon can be many eV wide, and another zero could have counted. Its energy hasn't been tested against measurement."], "structure": {"cell": {"a": 9.132, "b": 3.382, "c": 6.765, "beta": 111.74}, "sites": [["Ta", "2a", 0, 0, 0], ["Nb", "2c", 0, 0, 0.5], ["Ge", "4i", 0.3361, 0, 0.1683], ["Ge", "4i", 0.3363, 0, 0.6679]], "relaxed_in": "r²SCAN", "starting_structure": "a calculated one from the Alexandria database"}, "values": {"unscreened_plasma_energy_of_free_electrons_eV": 5.54, "least_unscreened_plasma_energy_over_polarisations_eV": 4.58, "polarisation_of_plasmon_and_onset": "in the direction in which the crystal conducts best", "lowest_plasmon_eV": 19.41, "interband_onset_eV": null, "reflectance_percent": {"450 nm": 57, "550 nm": 53, "633 nm": 52, "650 nm": 53}, "permittivity_at_633_nm": {"ε1": 6.9, "ε2": 23}, "dip_in_reflectance": {"wavelength_nm": 610, "reflectance_percent": 52}, "interband_ε2": {"0.5 eV": 12, "0.75 eV": 17, "1 eV": 21, "1.25 eV": 30, "1.5 eV": 34, "2 eV": 23, "3 eV": 24, "5 eV": 12}, "colour_CIELAB": {"L*": 78, "a*": 0, "b*": -3, "C*": 3}, "sunlight_absorbed_by_an_opaque_piece_percent": 42, "daylight_through_a_10_nm_film_percent": 17, "width_of_hyperbolic_range_eV": 0.0, "absorption_of_a_small_sphere_in_water_um2_per_um3": {"400 to 700 nm": 9.2, "700 to 1350 nm": 4.4}, "mean_interband_ε2_from_800_to_2500_nm": 24}, "ground_state": {"method": "r²SCAN", "program": "dft", "energy_above_hull_meV_per_atom": 81, "magnetic_order": "none"}, "notes_on_the_results": {"notes": ["The free electrons' plasma energy is 5.54 eV (6.0 along b, 6.0 along c and 4.6 perpendicular to the bc plane). The plasmon is given for light polarised in the direction in which the crystal conducts best. That polarisation's ε₁ first rises through zero at 1.07 eV, but with an ε₂ of 22 that is too damped to count as a plasmon. The lowest zero that is sharp, or has little loss, is the plasmon at 19.41 eV.", "Up to 8 eV, the mean ε₂ of the transitions between bands has local peaks of 37 at 1.4 eV, 27 at 2.5 eV and 20 at 5.9 eV. For light polarised in the direction in which the crystal conducts best, the ε₂ of the transitions between bands is already over 1 at 0.3 eV, the lowest energy that is looked at, so no onset is given. A clear window, in which it stays under 1 just above the plasmon, is looked for only where the plasmon lies under 5 eV.", "At 633 nm, depending on the polarisation, the reflectance runs from 50 to 57%, a contrast of 7 points.", "The absorption of a small sphere of it in water has no strong, clear peak between 0.5 and 5 eV, but rises to 41 μm² per μm³ by 5 eV. The sphere's plasmon needs ε₁ near −3.5 and a small ε₂.", "From 4.23 eV to 5.31 eV, ε₁ is negative for one polarisation and positive for another, and that is the widest of several such stretches. But to count as hyperbolic it has to be larger in size than ε₂ in both, and no such range is 0.05 eV wide. Within that stretch it comes nearest at 5.03 eV, where ε is −2.3 + 12i along c and 2.3 + 12i perpendicular to the bc plane."]}, "run_times": {"this_property": ["r²SCAN single point with independent-particle optics (6 atoms, 756 k-points, 82 bands, k·p interpolation between the k-points): 1.8 min on 4 vCPUs (AMD EPYC)."]}}